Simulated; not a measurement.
{"step": "CH3CHCH* → CH3CCH* + H*", "face": "θ-CuAl₂(001)", "about": "Part of a network of reactions for the thermal atomic layer deposition of CuAl2 on itself. The slab was cut from the crystal at rev-vdW-DF2's lattice (a = 6.044, c = 4.870 Å), and is 7.1 Å thick, with its lowest 55% of atoms held and Al outermost. In rev-vdW-DF2 it had the lowest surface energy of 29 endings of 9 low-index faces that aren't polar, each in its smallest cell, at chemical potentials midway between those of the film's equilibria with its two neighbouring solids. In rev-vdW-DF2's tests of this slab with Cl, CO and an adatom, a finer k-mesh than the energies' moved an energy of adsorption by up to 0.07 eV (5.8%), a wider cell (where the site was the same) by 0.02 eV (1.8%), and more held layers by 0.10 eV (8.0%), where the percentages are of those energies' mean size. The film is taken to be this form of the crystal, though it may grow in another, or be amorphous.", "method": "Plane-wave PAW DFT in our DFT code. rev-vdW-DF2 made the structures and vibrations, from starts that learned potentials proposed, and r²SCAN+rVV10, optB88-vdW and RPBE are single points on those structures. optB88-vdW is close kin to rev-vdW-DF2, so their agreement shows little, and RPBE has no dispersion, so it binds large fragments too weakly. A star marks what is adsorbed. Each fragment is alone in its cell on a clean face, where a film that grows is crowded and rough. Energies are electronic, with no zero-point energy unless they say so. The slab is Al64Cu24, with its lowest 48 atoms held, in a cell of 1.46 nm² by 25 Å, with a dipole correction. Its k-mesh is 3×3 for structures and 3×3 for energies, which are extrapolated from a Gaussian smearing of 0.2 eV. Each energy had a search for lower electronic states. rev-vdW-DF2's also tested for a magnet, and the other methods have spin only where it found one. Wavenumbers are with the slab held still, so by the reduced mass the stretch of a bond to one of its atoms is too low, by up to about half where that atom is much the lighter. Reactants and products are each at their lowest found, and apart, from runs that aren't among those timed here. Atoms count as bonded within 1.22 times the sum of their covalent radii plus 0.1 Å, and hollows of different stacking aren't told apart.", "search": "The learned potential PET-MAD began 18 scans and 40 guesses with the bonds half made, and refined the lowest, which it also tried at 24 other places. Another learned potential climbed from 32 copies of the lowest tops. DFT tried 2 of the lowest paths, and a lower one may exist. Moves between sites and conformers are taken to be faster than the step. One calculator jumped between all these structures, which is the likely cause of any warning on its trajectory's energy.", "known_errors": ["Against 15 barriers of small molecules on Ru, Rh, Ir and NiAl, derived from measurements (three are those of functionals that match molecular beams, one of them RPBE), the mean absolute error was 0.41 eV (46% of the mean size) in rev-vdW-DF2, 0.50 (55%) in r²SCAN+rVV10, 0.35 (39%) in optB88-vdW and 0.16 (18%) in RPBE. On average rev-vdW-DF2 put the 7 from the gas 0.56 eV (77%) too low, the 5 splittings on the surface 0.29 eV (31%) too low and the 3 recombinations 0.28 eV (22%) too high. In rev-vdW-DF2, 29 differences between them of over 0.2 eV (0.87 on average) were 58% off, and 86% had the right sign. So rev-vdW-DF2 missed our pass mark (0.2 eV and 25%, with differences under 50% off and 85% right in sign). RPBE met it. Trends between faces are barely tested. No measured case had a halogen, a precursor or a large ligand, or was on Mo or a silicide.", "A random 162 steps were searched again on PET-MAD alone, about three times as hard and from another seed. In rev-vdW-DF2 its top was over 0.1 eV lower (about 14% of a typical barrier) in 24, and that much higher in 11. Only 10 of the lower ones were converged saddles that lead to the products, and those were at most 0.5 eV lower.", "As a test of the program alone, VASP made r²SCAN+rVV10 single points on the same structures for 1099 steps of smaller fragments without spin. Its barriers differed from our DFT code's by a mean 0.004 eV (0.6% of their mean size), and by at most 0.03."], "outcome": "The top is a saddle that was converged on DFT's forces, with a negative curvature along its mode. DFT relaxations from its two sides gave the structures before and after it. Those could stop at 0.05 eV/Å, so either may be a shelf and no true minimum.", "top_above_the_reactants_eV": {"rev-vdW-DF2": 1.07, "r²SCAN+rVV10": 1.16, "optB88-vdW": 1.02, "RPBE": 1.07, "range": "0.14 eV, 13% of their mean size (0.14 eV without RPBE)"}, "reaction_energy_eV": {"rev-vdW-DF2": 0.64, "r²SCAN+rVV10": 0.66, "optB88-vdW": 0.6, "RPBE": 0.59, "range": "0.07 eV, 11% of their mean size (0.06 eV without RPBE)", "signs": "agree"}, "rates": {"about": "By transition-state theory, at kT/h over the highest in free energy of the top and the two sides, with no tunnelling, diffusion or count of equivalent paths. Where two fragments meet, a constant is per site, and is to be multiplied by both coverages. The adsorbate's atoms vibrate harmonically on a rigid slab, with imaginary modes and those under 50 cm⁻¹ raised to that, which understates the entropy of what is loosely bound.", "°C": [200, 300, 400], "forward": {"rev-vdW-DF2_zero_point_change_to_the_top_eV": -0.16, "rev-vdW-DF2_prefactor_over_the_top_at_300_°C_per_s": "1.3e+13", "log10_rate_constant_per_s": {"rev-vdW-DF2": [3.4, 5.2, 6.4], "r²SCAN+rVV10": [2.4, 4.3, 5.7], "optB88-vdW": [3.9, 5.5, 6.7], "RPBE": [3.4, 5.1, 6.4], "range": [1.5, 1.2, 1.0], "range_without_RPBE": [1.5, 1.2, 1.0]}}, "backward": {"rev-vdW-DF2_zero_point_change_to_the_top_eV": -0.02, "rev-vdW-DF2_prefactor_over_the_top_at_300_°C_per_s": "1.8e+12", "log10_rate_constant_per_s": {"rev-vdW-DF2": [8.0, 8.7, 9.2], "r²SCAN+rVV10": [7.1, 8.0, 8.6], "optB88-vdW": [8.0, 8.7, 9.2], "RPBE": [7.4, 8.2, 8.8], "range": [0.9, 0.7, 0.6], "range_without_RPBE": [0.9, 0.7, 0.6]}}}, "in_rev-vdW-DF2": {"apart": {"CH3CHCH*": "C to 2 Al; C to 1 Al", "CH3CCH*": "C to 2 Al; C to 1 Al", "H*": "H to 1 Al"}, "along_the_path": {"before": {"eV_against_the_top_on_the_structures_mesh": -0.79, "parting_C3–H4_Å": 1.11, "bonded": "C to 2 Al; C to 1 Al"}, "top": {"eV_against_the_top_on_the_structures_mesh": 0.0, "parting_C3–H4_Å": 1.76, "bonded": "C to 2 Al; C to 1 Al; H to 1 Al"}, "after": {"eV_against_the_top_on_the_structures_mesh": -0.24, "parting_C3–H4_Å": 3.02, "bonded": "C to 2 Al (×2); H to 1 Al"}}, "at_the_top": {"bonds_to_the_slab_Å": {"C1–Al(s)": [2.04, 2.1], "C3–Al(s)": [2.0], "H4–Al(s)": [1.71]}, "own_bonds_Å": {"C1–H2": 1.11, "C1–C3": 1.43, "C3–C5": 1.5, "C5–H6": 1.1, "C5–H7": 1.11, "C5–H8": 1.1}, "bader_charge_e": -2.24, "bader_charges_e": {"C1": -1.15, "H2": 0.0, "C3": -0.6, "H4": -0.55, "C5": 0.03, "H6": 0.01, "H7": 0.01, "H8": 0.01}, "work_function_eV": {"clean": 4.06, "with_it": 3.94}, "largest_move_of_a_slab_atom_Å": 0.64, "wavenumbers_cm-1": "635i 111 161 210 245 305 372 457 562 724 790 905 969 1027 1170 1193 1335 1363 1411 1429 2868 2903 2960 3002", "structure_Å": "C1 0.00 0.00 1.61; H2 0.29 0.60 2.50; C3 -0.24 -1.38 1.85; H4 1.28 -2.23 1.60; C5 -0.42 -1.89 3.26; H6 0.27 -1.39 3.97; H7 -1.45 -1.65 3.58; H8 -0.29 -2.98 3.34; Al(s) -1.42 0.90 0.35; Al(s) 1.33 0.29 0.10; Al(s) -1.01 -2.28 0.24; Al(s) 2.17 -2.89 0.30"}}, "run_times": ["a search for a fragment's poses with the learned potential PET-MAD (96 atoms): 474 s on 16 vCPUs (AMD EPYC).", "a search for a step's saddles with the learned potential PET-MAD (96 atoms): 1,137 s on 16 vCPUs (AMD EPYC).", "rev-vdW-DF2 search for a saddle and its ends in our DFT code, with the learned potential PET-MAD choosing the steps (96 atoms): 1,322 s on 16 vCPUs (AMD EPYC).", "rev-vdW-DF2 relaxation of a slab in our DFT code (88 atoms): 45 s on 16 vCPUs (AMD EPYC).", "rev-vdW-DF2 single point on a slab in our DFT code, with a search for lower electronic states, 3 runs (88 to 96 atoms): 29 to 298 s each on 16 vCPUs (AMD EPYC).", "r²SCAN+rVV10 single point on a slab in our DFT code, with a search for lower electronic states, 2 runs (88 to 96 atoms): 112 to 195 s each on 16 vCPUs (AMD EPYC).", "optB88-vdW single point on a slab in our DFT code, with a search for lower electronic states, 2 runs (88 to 96 atoms): 32 to 70 s each on 16 vCPUs (AMD EPYC).", "RPBE single point on a slab in our DFT code, with a search for lower electronic states, 2 runs (88 to 96 atoms): 34 to 50 s each on 16 vCPUs (AMD EPYC).", "searches for saddles and their ends with a learned potential, and not DFT (96 atoms): 8 s on one shared H100.", "rev-vdW-DF2 force constants of an adsorbate by finite differences in our DFT code, 2 runs (96 atoms): 642 to 857 s each on 16 vCPUs (AMD EPYC)."]}